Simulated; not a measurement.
{"material": "Pca2₁ ZrO₂(100) on R-3c GaF₃(01-12)", "family": "junctions of semiconductors and insulators", "design": {"substrate": "GaF3", "film": "ZrO2 Pca2_1", "fit": 1}, "method": "One abrupt interface between two stoichiometric slabs in vacuum, at 0 K, with the film strained to the substrate. Indices are on the axes of each space group's standard setting. Each crystal was relaxed beforehand in r²SCAN+rVV10 in VASP. The learned potential PET-MAD ranked its faces and endings, and with D3 chose the arrangement, and but for magnetic metals and some other magnets set the film's thinning and inner displacements and each slab's far face, which DFT holds as they are. r²SCAN+rVV10 in our DFT code (PAW, 480 eV, dipole correction) relaxed up to 6 Å on each side of the interface, and the same atoms of each slab alone, for up to three pairs of endings. The values are those of the pair with the highest work of separation less the cost of its two cuts, which is the potential's less what the bare slabs gain in DFT. Band edges are those of the unstrained bulk crystals in HSE06, plus any spin–orbit shift from r²SCAN in VASP, lined up by the atoms' potentials in each slab's middle, and followed to the interface along any field there.", "check_against_measurements": {"summary": "The valence offsets were compared with published measurements on 103 pairs, whatever face was measured, and the conduction offsets on 40, many of them derived from measured gaps. They were 0.91 and 0.93 eV off (root mean square). Half of the valence offsets were within 0.38 eV, but 19 missed by over 1 eV, and the worst by 3.9 eV. Sorted afterwards, those with a face that is said to be made neutral by a partly filled plane, or with a warning of a field, did no better than predicting no change, and those with a gap of over 6 eV were about 1.2 eV off. The work and the dipole are unchecked. About a fifth of the library was added after this comparison: most of its magnets, ordered alloys and semimetals, every crystal of over 24 atoms, and those with Pr, Nd or a noble gas.", "properties": {"valence offset": {"bar": "missed, with a mean error in a change of 0.92 eV, against a bar of 0.35 and 1.76 for predicting no change", "least_change_taken_as_resolved": "0.95 eV"}, "conduction offset": {"bar": "missed, with a mean error in a change of 0.70 eV, against a bar of 0.35 and 1.42 for predicting no change", "least_change_taken_as_resolved": "0.95 eV"}}}, "known_limit": "Our DFT code often warns that a k-mesh, which is shifted off Γ, lacks the crystal's symmetry. For 107 bulk crystals with that warning, the HSE06 gaps were within 0.1 eV of VASP's. Its effect on the slabs is untested.", "warnings": ["Nothing tests how far the two crystals would react in time, or whether this interface could be grown. Other faces, endings or oxygen contents can give very different values."], "caution": "Some of these results are doubtful; see the notes after them.", "substrate": {"formula": "GaF3", "space_group": "R-3c", "lattice_lengths_A": [4.829, 4.829, 13.186], "face": "(01-12)", "cells_in_the_ending": 1, "outer_planes_before_relaxing": "F, F₂ at 1.3 Å, Ga₂ at 1.8 Å, F₂ at 2.2 Å (the cut goes through a plane of F₂, and leaves it partly filled, with F)", "on_the_relaxed_bare_face": "each element's outermost atom lies at a depth of 0.0 Å for F and 1.6 Å for Ga", "hse06_gap_eV": 7.76, "r2scan_rvv10_gap_without_spin_orbit_coupling_eV": 6.19, "spin_orbit_coupling_included": true, "bare_ionisation_energy_eV": 13.36, "bare_electron_affinity_eV": 5.6}, "film": {"formula": "ZrO2", "space_group": "Pca2_1", "lattice_lengths_A": [5.272, 5.064, 5.085], "face": "(100)", "cells_in_the_ending": 1, "outer_planes_before_relaxing": "O, O at 0.5 Å, Zr at 1.1 Å, Zr at 1.4 Å (the cut goes through a plane of O₂, and leaves it partly filled, with O)", "on_the_relaxed_bare_face": "each element's outermost atom lies at a depth of 0.0 Å for O and 0.9 Å for Zr", "note": "The lattice lengths are the unstrained crystal's, and the bare levels the strained film's.", "hse06_gap_eV": 5.5, "r2scan_rvv10_gap_without_spin_orbit_coupling_eV": 4.39, "spin_orbit_coupling_included": true, "bare_ionisation_energy_eV": 8.54, "bare_electron_affinity_eV": 3.04}, "fit": "1 cell of ZrO₂(100) on 1 of GaF₃(01-12), with [010] along [2-1-10], in 25.1 Å² and 90 atoms; the film is strained by +2.4% and −4.6% in the plane and +1.6% along its normal", "values": {"valence_offset_eV": 3.06, "conduction_offset_eV": 0.8, "work_of_separation_J_per_m2": 1.97, "shortest_distance_across_A": 1.86, "interface_dipole_eV": -1.76, "alignment": "staggered (type II), with the lower conduction edge in GaF₃ and the higher valence edge in ZrO₂"}, "standard_errors": {}, "definitions": {"valence_offset_eV": "The film's valence edge less the substrate's.", "conduction_offset_eV": "The film's conduction edge less the substrate's.", "work_of_separation_J_per_m2": "The energy to part the interface into two relaxed slabs, with the film still strained.", "shortest_distance_across_A": "The shortest distance between an atom of the substrate and one of the film.", "interface_dipole_eV": "How far joining raises the film's levels against the substrate's, from where a common vacuum level puts them."}, "search": ["the learned potential PET-MAD, with D3's dispersion, relaxed 32 placings, and has a work of separation of 1.94 J/m² for this one", "GaF₃ ends, before relaxing and in one cell of its face, in F, F₂ at 1.3 Å, Ga₂ at 1.8 Å, F₂ at 2.2 Å (the cut goes through a plane of F₂, and leaves it partly filled, with F)", "ZrO₂ ends, before relaxing and in one cell of its face, in O, O at 0.5 Å, Zr at 1.1 Å, Zr at 1.4 Å (the cut goes through a plane of O₂, and leaves it partly filled, with O)"], "other_endings": [], "bonding": "shortest distance across 1.86 Å (O–Ga, the film's atom first); contacts within 1.17 times their covalent radii and 0.7 Å of both atoms' shortest: O–Ga 4.0 per nm² at 1.86 Å, Zr–F 11.9 per nm² at 2.27–2.41 Å", "structure": {"cell_A": [[4.829, 0.0, 0.0], [0.0, 5.205, 0.0], [0.0, 0.0, 53.76]], "symbols": "F F F Ga Ga F F F F F F Ga Ga F F F F F F Ga Ga F F F F F F Ga Ga F F F F F F Ga Ga F F F F F F Ga Ga F F F O O Zr Zr O O O O Zr Zr O O O O Zr Zr O O O O Zr Zr O O O O Zr Zr O O O O Zr Zr O O O O Zr Zr O O", "substrate_atoms": 48, "positions_from_the_learned_potential_A": [[1.8, 4.51, 7.08], [4.04, 0.24, 8.35], [3.49, 2.79, 8.29], [2.46, 4.38, 8.68], [4.83, 1.75, 9.02], [0.97, 3.29, 9.3], [1.56, 0.81, 9.29], [4.11, 1.61, 10.71], [3.03, 4.22, 10.55], [1.52, 2.46, 11.91], [0.89, 5.07, 11.91], [0.01, 1.45, 12.43], [2.43, 4.06, 12.35], [3.29, 0.45, 12.87], [3.95, 3.06, 12.87], [1.76, 3.87, 14.16], [0.66, 1.27, 14.16], [3.95, 4.69, 15.44], [3.29, 2.08, 15.44], [2.41, 3.69, 15.92], [0.0, 1.09, 15.92], [0.88, 2.69, 16.4], [1.54, 0.09, 16.4], [4.17, 0.91, 17.69], [3.07, 3.51, 17.69], [1.54, 1.72, 18.97], [0.88, 4.32, 18.97], [0.0, 0.72, 19.45], [2.41, 3.33, 19.45], [3.29, 4.93, 19.93], [3.95, 2.33, 19.93], [1.76, 3.15, 21.22], [0.66, 0.54, 21.22], [3.95, 3.96, 22.5], [3.29, 1.36, 22.5], [2.42, 2.97, 22.98], [0.0, 0.36, 22.95], [0.89, 1.96, 23.47], [1.53, 4.57, 23.45], [4.17, 0.14, 24.73], [3.05, 2.84, 24.78], [1.64, 0.95, 25.89], [0.95, 3.63, 25.96], [0.1, 0.01, 26.42], [2.4, 2.53, 26.54], [3.49, 4.14, 27.14], [4.11, 1.65, 26.8], [1.08, 0.01, 28.14], [1.56, 0.12, 46.68], [4.0, 2.9, 46.49], [0.44, 1.46, 45.75], [2.75, 4.13, 45.52], [3.79, 0.55, 44.86], [1.47, 2.76, 44.58], [1.47, 0.16, 44.05], [3.76, 3.24, 43.69], [2.72, 1.49, 43.11], [0.47, 4.12, 42.75], [4.33, 0.74, 42.2], [1.78, 2.77, 41.75], [1.79, 0.18, 41.44], [4.36, 3.4, 40.94], [0.48, 1.49, 40.43], [2.69, 4.09, 40.06], [3.64, 0.79, 39.54], [1.37, 2.77, 39.0], [1.37, 0.17, 38.81], [3.64, 3.39, 38.27], [2.69, 1.48, 37.75], [0.48, 4.09, 37.38], [4.36, 0.8, 36.87], [1.8, 2.77, 36.32], [1.8, 0.17, 36.13], [4.36, 3.4, 35.59], [0.48, 1.49, 35.07], [2.69, 4.09, 34.71], [3.64, 0.79, 34.19], [1.37, 2.77, 33.67], [1.38, 0.16, 33.46], [3.64, 3.41, 32.89], [2.69, 1.49, 32.39], [0.48, 4.1, 32.04], [4.38, 0.82, 31.58], [1.78, 2.79, 31.01], [1.75, 0.16, 30.76], [4.37, 3.37, 30.13], [0.46, 1.53, 29.69], [2.71, 4.15, 29.39], [3.67, 0.67, 29.06], [1.77, 2.62, 28.3]], "relaxed_positions_A": [[1.8, 4.51, 7.08], [4.04, 0.24, 8.35], [3.49, 2.79, 8.29], [2.46, 4.38, 8.68], [4.83, 1.75, 9.02], [0.97, 3.29, 9.3], [1.56, 0.81, 9.29], [4.11, 1.61, 10.71], [3.03, 4.22, 10.55], [1.52, 2.46, 11.91], [0.89, 5.07, 11.91], [0.01, 1.45, 12.43], [2.43, 4.06, 12.35], [3.29, 0.45, 12.87], [3.95, 3.06, 12.87], [1.76, 3.87, 14.16], [0.66, 1.27, 14.16], [3.95, 4.69, 15.44], [3.29, 2.08, 15.44], [2.41, 3.69, 15.92], [0.0, 1.09, 15.92], [0.88, 2.69, 16.4], [1.54, 0.09, 16.4], [4.17, 0.91, 17.69], [3.07, 3.51, 17.69], [1.54, 1.72, 18.97], [0.88, 4.32, 18.97], [0.0, 0.72, 19.45], [2.41, 3.33, 19.45], [3.29, 4.93, 19.93], [3.95, 2.33, 19.93], [1.76, 3.15, 21.22], [0.66, 0.54, 21.22], [3.95, 3.96, 22.5], [3.29, 1.36, 22.5], [2.42, 2.97, 22.99], [-0.0, 0.36, 22.96], [0.88, 1.96, 23.45], [1.53, 4.57, 23.43], [4.18, 0.14, 24.72], [3.05, 2.83, 24.77], [1.64, 0.97, 25.87], [0.95, 3.64, 25.95], [0.1, 0.01, 26.43], [2.39, 2.54, 26.55], [3.49, 4.15, 27.12], [4.1, 1.66, 26.78], [1.09, 0.01, 28.12], [1.56, 0.12, 46.69], [4.0, 2.9, 46.49], [0.44, 1.47, 45.75], [2.75, 4.14, 45.53], [3.79, 0.56, 44.86], [1.47, 2.76, 44.58], [1.47, 0.17, 44.05], [3.76, 3.25, 43.69], [2.72, 1.5, 43.11], [0.47, 4.12, 42.76], [4.33, 0.74, 42.2], [1.78, 2.78, 41.75], [1.79, 0.18, 41.44], [4.36, 3.41, 40.95], [0.48, 1.49, 40.43], [2.69, 4.1, 40.06], [3.64, 0.8, 39.55], [1.37, 2.78, 39.0], [1.37, 0.18, 38.82], [3.64, 3.4, 38.27], [2.69, 1.49, 37.76], [0.48, 4.09, 37.39], [4.36, 0.8, 36.87], [1.8, 2.78, 36.33], [1.8, 0.18, 36.14], [4.36, 3.41, 35.59], [0.48, 1.49, 35.08], [2.69, 4.1, 34.71], [3.64, 0.8, 34.19], [1.37, 2.78, 33.66], [1.37, 0.16, 33.46], [3.63, 3.42, 32.89], [2.69, 1.49, 32.39], [0.48, 4.11, 32.04], [4.38, 0.83, 31.58], [1.78, 2.79, 31.01], [1.75, 0.17, 30.76], [4.37, 3.36, 30.13], [0.46, 1.53, 29.69], [2.71, 4.15, 29.39], [3.67, 0.66, 29.04], [1.77, 2.62, 28.3]], "largest_force_eV_per_A": 0.064}, "notes_on_the_results": {"warnings": ["GaF₃'s bare levels, and so the dipole, are those of its partly filled plane, and may be far from a real surface's. So may the line-up, where the crystals hardly bond.", "ZrO₂'s bare levels, and so the dipole, are those of its partly filled plane, and may be far from a real surface's. So may the line-up, where the crystals hardly bond.", "The calculated cell of GaF₃ differs in shape from its measured one by over 5%, so the fit and the strains may not be the real crystal's."]}, "run_times": ["structure search with the learned potential PET-MAD and D3 (90 atoms): 257 s on 16 vCPUs (AMD EPYC).", "r²SCAN+rVV10 potentials and edges of a bulk crystal in our DFT code, 2 runs (8 to 12 atoms): 7 to 8 s each on 16 vCPUs (AMD EPYC, Intel Xeon).", "HSE06 band edges of a bulk crystal in our DFT code, 2 runs (8 to 12 atoms): 8 to 15 s each on 16 vCPUs (AMD EPYC, Intel Xeon).", "r²SCAN+rVV10 relaxation of a slab in our DFT code, 3 runs (42 to 90 atoms): 38 to 172 s each on 16 vCPUs (Intel Xeon).", "r²SCAN+rVV10 single point of a slab in our DFT code, 3 runs (42 to 90 atoms): 26 to 116 s each on 16 vCPUs (Intel Xeon)."]}